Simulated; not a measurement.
{"formula": "WRh2Pd", "space_group": "Pmmn", "property": "Bader charges", "method": {"name": "r²SCAN, with Bader's analysis of the density", "program": "our DFT code", "known_error": "In our tests on over 100 crystals, our DFT code's and VASP's mean charges of an element differed by 0.01 e in the median, and by about 0.3 e at most, in perchlorates, where our DFT code's match a calculation with all the electrons."}, "notes": ["A Bader charge is not an oxidation state: in a salt it's usually smaller, and in an alloy it also counts how the atoms share the space.", "Our own script averages the atoms' charges, and gives any maximum of the density on a bond between two like atoms of a non-metal or metalloid to those atoms.", "Electrons between the atoms, as in an electride, count as an atom's unless the density has a maximum there.", "The values leave out spin–orbit coupling."], "values": {"mean_charges_e": {"W": 1.11, "Rh": -0.37, "Pd": -0.37}, "mean_basin_volumes_Å3": {"W": 13.4, "Rh": 14.7, "Pd": 14.4}}, "structure": {"origin_choice": 2, "cell": {"a": 4.362, "b": 5.557, "c": 4.722}, "sites": [["W", "2a", 0.25, 0.25, 0.1786], ["Rh", "4e", 0.25, 0.0023, 0.6753], ["Pd", "2b", 0.25, 0.75, 0.1668]], "relaxed_in": "r²SCAN", "starting_structure": "a calculated one from the Alexandria database"}, "ground_state": {"method": "r²SCAN", "program": "our DFT code", "energy_above_hull_meV_per_atom": 41, "magnetic_order": "none"}, "run_times": {"this_property": ["Our DFT code, r²SCAN single point with Bader charges (8 atoms, 756 k-points): 33 s on 4 vCPUs (AMD EPYC)."]}}